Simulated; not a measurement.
{"material": "amorphous SiO₂/largely crystalline HfO₂ with an oxide layer of 75% Ge and 25% Nb", "family": "dipole layers between amorphous silica and largely crystalline hafnia", "design": {"dopant": "Nb", "codopant": "Ge", "share": 75}, "added_cations_1e14_per_cm2": {"Ge": 5.44, "Nb": 1.81}, "method": "Learned potentials made this structure. NEP89 quenched the two films, and PET-MAD relaxed them, and then, with every mass set to 25 u, melted the middle of the stack at 5000 K, held it at 3200 K for 4.5 ps, cooled it to 1400 K in 9 ps and then to 100 K, and relaxed it. r²SCAN at 500 eV (PAW, Γ point, dipole correction) then relaxed it for up to 12 steps, towards 0.12 eV/Å. Atoms tagged 0 stayed where the potentials put them, and those tagged 2 moved as one body. The undoped stacks' and crystalline oxides' values were calculated beforehand in the DFT code, with the same PAW files. A threshold shift is the vacuum step of a blank, which is the same stack with a layer of HfO₂, less this stack's.", "check_against_measurements": "This method missed its check: for six elements, differences between mean shifts were 0.32 V off, where 0.25 was allowed and predicting no change gives 0.44. That supports a large change's direction, and not its size. The other quantities are unchecked. No measured shift was compared for Ge. No measured shift was compared for Nb.", "limits": "There is no silicon channel, gate metal or fixed charge, and the layer was put at the interface by hand. The potentials have no explicit long-range electrostatics. PET-MAD's energies favour large dipoles more than r²SCAN's do, so it probably exaggerates differences between layers. The slab's free faces can set its gap. The melt's height is fixed by an assumed volume for each oxide, which the added thickness mostly repeats.", "note": "This is one small glass. Its step scatters from glass to glass by 0.6 to 1.2 V, depending on the layer, so only the mean of many is a prediction. A state's shares are as the DFT code divides it among the atoms, and another division would give other shares.", "zero_of_the_shifts": "The blank only adds HfO₂ to HfO₂, which should shift nothing, yet its vacuum step lies 0.26 ± 0.05 V from that of the stack with no layer, for an unknown cause. So the zero of these shifts is unsure by about that much, and those from the blank were mostly more negative than the measured ones. This layer's mean shift is negative from the blank and positive from the stack with no layer, so the calculation doesn't show which way it moves a threshold.", "threshold_shift_of_all_cells_V": {"mean": -0.084, "standard_error": 0.078, "cells": 128, "mean_from_the_stack_with_no_layer": 0.18}, "r2SCAN": {"vacuum_step_hafnia_less_silica_eV": -0.487, "slab_gap_eV": 3.201, "highest_filled_state_shares": {"O": 0.96, "Si": 0.0, "Hf": 0.04, "Ge": 0.0, "Nb": 0.0}, "lowest_empty_state_shares": {"O": 0.34, "Si": 0.0, "Hf": 0.07, "Ge": 0.04, "Nb": 0.55}, "threshold_shift_V": -0.779, "largest_force_left_eV_per_angstrom": 0.453, "dopants": {"Ge": {"effective_coordination_number": 3.98, "oxygen_bond_angstrom": 1.757, "share_of_its_oxygens_on_Si": 0.36, "share_of_its_oxygens_on_Hf": 0.5}, "Nb": {"effective_coordination_number": 4.0, "oxygen_bond_angstrom": 1.886, "share_of_its_oxygens_on_Si": 0.0, "share_of_its_oxygens_on_Hf": 0.8}}, "Si_O_Si_bridges": 43, "oxygens_on_one_Si": 10, "O_O_bonds": 0}, "structure_from_the_learned_potentials": {"cell_angstrom": [10.5, 10.5, 29.0], "elements": "O O Si O O O O O O Si Si O Si Si Si O O O Si O O O Si O O O Si Si O O Si O O O Si O Si O O Si O O O O O Si O Si O Si Si O O Si Si Si O O O O O Si O O O O Si Si O O O O Hf O O Hf Hf O O Hf O O O Hf O O O O O O O O O Hf O O O Hf Hf O O Hf O Hf O O Hf O Hf O Hf O O O Hf O Hf Hf O O O O O Hf Hf O Hf Hf Hf Hf O O O O O O Hf O O O O Hf O O Ge O Ge Nb O O Ge O O O Ge Ge O O O O O Nb O Ge O O O O O", "tags": "0111101110000010111110111110000101101110001000100110001101101110110101012112212111112221121122221122211112222121211112222211211211111122112222221111111111111111111111111", "positions_angstrom": [[4.499, 5.243, 7.934], [1.857, 2.48, 9.666], [5.754, 4.519, 11.764], [7.888, 6.934, 10.627], [3.332, 8.532, 12.059], [5.368, 9.921, 7.764], [4.558, 4.951, 12.765], [9.671, 0.472, 9.823], [10.428, 6.15, 10.07], [0.792, 3.009, 8.585], [7.914, 2.068, 6.31], [8.447, 5.785, 8.444], [2.76, 0.124, 5.57], [0.438, 2.083, 5.8], [9.066, 6.803, 9.52], [2.792, 8.955, 5.156], [0.96, 4.237, 11.484], [9.47, 8.378, 9.248], [0.471, 5.768, 11.536], [7.105, 7.574, 12.887], [1.273, 8.391, 13.776], [0.823, 3.657, 5.415], [3.993, 8.319, 10.595], [5.907, 0.942, 9.786], [10.443, 9.249, 11.674], [6.108, 0.744, 12.524], [9.41, 1.931, 10.504], [3.788, 9.513, 7.957], [1.086, 4.467, 7.866], [6.609, 2.054, 5.305], [2.963, 7.455, 5.987], [3.649, 6.897, 9.902], [4.731, 3.863, 5.68], [7.871, 2.125, 10.893], [4.266, 5.451, 9.54], [4.02, 1.155, 5.151], [2.239, 3.376, 10.965], [1.775, 6.55, 12.001], [7.92, 9.488, 11.093], [8.201, 5.135, 6.987], [9.337, 1.757, 5.557], [6.716, 5.608, 6.418], [10.144, 1.982, 11.933], [8.079, 3.522, 7.014], [2.84, 0.066, 7.189], [6.01, 0.874, 8.18], [5.668, 5.315, 10.346], [5.057, 2.26, 5.838], [9.622, 5.495, 6.216], [0.078, 9.362, 13.293], [6.364, 1.648, 11.167], [3.342, 8.028, 7.464], [1.396, 0.926, 5.11], [5.08, 5.308, 6.405], [2.459, 7.566, 13.035], [4.222, 5.421, 14.291], [7.493, 1.018, 7.501], [0.647, 2.735, 14.649], [5.49, 2.967, 11.425], [1.676, 6.366, 6.004], [3.323, 4.361, 10.298], [7.058, 8.14, 11.354], [9.876, 3.033, 9.412], [4.261, 6.503, 5.607], [3.52, 9.479, 9.568], [9.798, 6.11, 12.583], [0.707, 5.04, 6.354], [9.41, 9.514, 10.428], [0.707, 1.94, 7.382], [2.42, 2.346, 12.251], [5.08, 1.998, 7.45], [6.368, 2.755, 16.681], [9.119, 4.723, 22.351], [5.669, 10.333, 20.248], [8.896, 10.196, 20.182], [3.868, 2.136, 23.457], [7.368, 2.137, 23.459], [5.433, 2.272, 19.934], [5.616, 6.086, 23.832], [0.291, 1.348, 16.131], [10.414, 8.085, 19.066], [8.678, 4.889, 16.898], [2.291, 7.495, 19.453], [10.005, 6.204, 16.206], [0.364, 8.86, 22.075], [9.12, 3.281, 23.881], [3.867, 8.859, 22.072], [9.065, 7.936, 16.553], [6.519, 3.039, 14.194], [3.871, 6.137, 21.873], [4.723, 7.436, 18.347], [9.188, 10.363, 16.421], [7.362, 8.858, 22.074], [9.112, 9.972, 22.358], [7.365, 6.139, 21.873], [9.113, 0.837, 23.831], [2.067, 5.07, 20.264], [0.482, 6.269, 19.811], [5.615, 9.976, 22.361], [7.372, 3.609, 22.065], [2.116, 3.279, 23.875], [0.748, 1.202, 19.866], [6.303, 5.392, 17.408], [3.763, 6.03, 19.676], [9.452, 4.96, 20.064], [0.368, 6.14, 21.872], [5.62, 4.725, 22.35], [5.616, 0.84, 23.838], [0.364, 7.382, 23.461], [3.517, 10.037, 17.899], [3.866, 7.383, 23.461], [0.481, 5.412, 17.918], [9.111, 8.527, 23.886], [5.372, 4.931, 20.079], [7.011, 4.469, 15.606], [2.131, 0.731, 15.972], [9.406, 3.748, 18.435], [0.366, 2.136, 23.455], [2.115, 6.084, 23.828], [3.87, 3.608, 22.063], [2.116, 0.837, 23.828], [0.363, 0.888, 21.872], [7.455, 3.233, 18.905], [7.321, 1.364, 19.902], [7.362, 7.383, 23.462], [2.141, 10.122, 20.21], [2.089, 4.34, 16.667], [2.115, 9.971, 22.356], [9.014, 9.332, 18.415], [3.951, 0.848, 19.723], [9.009, 2.388, 16.638], [0.48, 0.005, 18.162], [4.133, 1.993, 17.773], [6.64, 8.537, 15.952], [3.873, 0.888, 21.874], [2.115, 8.526, 23.884], [5.452, 3.641, 18.463], [0.849, 2.848, 17.417], [7.363, 0.889, 21.875], [0.368, 3.609, 22.061], [5.613, 8.53, 23.89], [2.119, 4.723, 22.35], [9.116, 6.086, 23.83], [5.618, 3.283, 23.876], [8.115, 6.128, 13.012], [5.595, 8.39, 10.804], [3.725, 0.794, 16.57], [1.822, 8.93, 18.286], [3.489, 4.301, 15.21], [1.422, 8.074, 16.816], [6.0, 1.39, 14.157], [7.291, 0.542, 15.106], [7.245, 4.786, 12.347], [5.659, 5.762, 14.968], [7.578, 1.421, 16.665], [8.25, 9.148, 15.46], [4.617, 0.768, 15.053], [8.412, 5.776, 14.708], [9.141, 8.959, 13.962], [2.368, 2.183, 19.845], [9.475, 2.109, 19.628], [6.287, 7.306, 17.464], [7.474, 7.96, 18.669], [0.904, 1.98, 13.117], [1.093, 5.473, 15.415], [3.371, 6.809, 14.128], [7.33, 0.403, 18.071], [0.474, 0.356, 13.839], [3.578, 4.787, 18.033]]}, "structure_after_r2SCAN": {"cell_angstrom": [10.5, 10.5, 29.0], "elements": "O O Si O O O O O O Si Si O Si Si Si O O O Si O O O Si O O O Si Si O O Si O O O Si O Si O O Si O O O O O Si O Si O Si Si O O Si Si Si O O O O O Si O O O O Si Si O O O O Hf O O Hf Hf O O Hf O O O Hf O O O O O O O O O Hf O O O Hf Hf O O Hf O Hf O O Hf O Hf O Hf O O O Hf O Hf Hf O O O O O Hf Hf O Hf Hf Hf Hf O O O O O O Hf O O O O Hf O O Ge O Ge Nb O O Ge O O O Ge Ge O O O O O Nb O Ge O O O O O", "tags": "0111101110000010111110111110000101101110001000100110001101101110110101012112212111112221121122221122211112222121211112222211211211111122112222221111111111111111111111111", "positions_angstrom": [[4.499, 5.243, 7.934], [1.931, 2.504, 9.601], [5.95, 4.553, 11.711], [8.025, 7.018, 10.588], [3.439, 8.527, 12.054], [5.368, 9.921, 7.764], [4.8, 5.001, 12.749], [9.823, 0.48, 9.688], [10.56, 6.284, 9.921], [0.792, 3.009, 8.585], [7.914, 2.068, 6.31], [8.447, 5.785, 8.444], [2.76, 0.124, 5.57], [0.438, 2.083, 5.8], [9.142, 6.854, 9.415], [2.792, 8.955, 5.156], [0.973, 4.267, 11.259], [9.476, 8.414, 9.032], [0.63, 5.824, 11.36], [7.387, 7.705, 12.853], [1.298, 8.135, 13.653], [0.823, 3.657, 5.415], [4.128, 8.372, 10.6], [5.939, 0.958, 9.795], [10.618, 9.088, 11.409], [6.354, 0.831, 12.572], [9.513, 1.888, 10.449], [3.788, 9.513, 7.957], [1.086, 4.467, 7.866], [6.609, 2.054, 5.305], [2.963, 7.455, 5.987], [3.849, 6.954, 9.883], [4.731, 3.863, 5.68], [7.983, 2.095, 10.814], [4.382, 5.478, 9.534], [4.02, 1.155, 5.151], [2.312, 3.432, 10.88], [2.011, 6.45, 11.86], [8.08, 9.571, 10.972], [8.201, 5.135, 6.987], [9.337, 1.757, 5.557], [6.716, 5.608, 6.418], [10.285, 1.883, 11.844], [8.079, 3.522, 7.014], [2.84, 0.066, 7.189], [6.01, 0.874, 8.18], [5.809, 5.311, 10.276], [5.057, 2.26, 5.838], [9.622, 5.495, 6.216], [0.427, 9.344, 12.997], [6.489, 1.66, 11.15], [3.342, 8.028, 7.464], [1.396, 0.926, 5.11], [5.08, 5.308, 6.405], [2.612, 7.464, 12.96], [4.538, 5.511, 14.277], [7.493, 1.018, 7.501], [0.45, 2.434, 14.464], [5.659, 3.0, 11.417], [1.676, 6.366, 6.004], [3.437, 4.4, 10.283], [7.222, 8.25, 11.324], [9.895, 3.049, 9.395], [4.261, 6.503, 5.607], [3.573, 9.498, 9.576], [10.014, 6.229, 12.434], [0.707, 5.04, 6.354], [9.547, 9.51, 10.249], [0.707, 1.94, 7.382], [2.553, 2.515, 12.206], [5.08, 1.998, 7.45], [6.788, 3.058, 16.711], [9.652, 5.191, 22.33], [6.166, 10.801, 20.235], [9.438, 10.594, 20.151], [4.401, 2.604, 23.435], [7.901, 2.605, 23.437], [5.908, 2.716, 19.864], [6.15, 6.553, 23.81], [0.671, 1.651, 16.311], [11.014, 8.496, 18.938], [9.075, 5.047, 16.785], [2.833, 7.952, 19.469], [10.419, 6.178, 15.921], [0.897, 9.327, 22.054], [9.653, 3.749, 23.859], [4.4, 9.327, 22.05], [9.816, 8.036, 16.199], [6.842, 3.252, 14.154], [4.404, 6.605, 21.851], [5.33, 7.954, 18.384], [9.737, 10.532, 16.415], [7.895, 9.326, 22.052], [9.645, 10.439, 22.337], [7.898, 6.607, 21.851], [9.646, 1.305, 23.809], [2.613, 5.536, 20.233], [1.023, 6.666, 19.741], [6.148, 10.443, 22.34], [7.905, 4.077, 22.043], [2.65, 3.746, 23.853], [1.237, 1.695, 19.84], [6.745, 5.781, 17.285], [4.322, 6.555, 19.703], [9.965, 5.413, 20.052], [0.901, 6.607, 21.85], [6.153, 5.193, 22.328], [6.149, 1.308, 23.816], [0.897, 7.85, 23.44], [3.991, 10.692, 17.921], [4.399, 7.851, 23.44], [0.941, 5.785, 17.846], [9.644, 8.995, 23.864], [5.909, 5.398, 20.061], [7.326, 4.708, 15.509], [2.61, 1.575, 15.852], [9.825, 4.139, 18.477], [0.899, 2.604, 23.433], [2.648, 6.551, 23.806], [4.403, 4.075, 22.041], [2.649, 1.304, 23.806], [0.896, 1.356, 21.85], [7.905, 3.663, 18.912], [7.792, 1.779, 19.878], [7.895, 7.851, 23.441], [2.649, 10.615, 20.202], [2.641, 4.523, 16.886], [2.648, 10.438, 22.334], [9.549, 9.714, 18.432], [4.422, 1.355, 19.738], [9.443, 2.584, 16.85], [0.996, 0.441, 18.148], [4.374, 2.729, 17.698], [7.287, 8.797, 15.923], [4.406, 1.356, 21.852], [2.648, 8.994, 23.862], [5.913, 4.123, 18.457], [1.223, 3.162, 17.635], [7.896, 1.357, 21.853], [0.901, 4.076, 22.039], [6.146, 8.998, 23.868], [2.652, 5.19, 22.328], [9.649, 6.553, 23.808], [6.151, 3.751, 23.854], [8.334, 6.215, 12.848], [5.73, 8.493, 10.838], [4.151, 1.384, 16.564], [2.391, 9.397, 18.309], [3.997, 4.422, 15.354], [2.376, 8.741, 16.717], [6.442, 1.569, 14.162], [7.819, 0.876, 15.092], [7.465, 4.866, 12.205], [5.999, 5.986, 14.809], [7.96, 1.72, 16.657], [8.904, 9.327, 15.383], [5.184, 0.965, 15.228], [8.742, 5.838, 14.526], [9.465, 9.43, 13.736], [2.858, 2.677, 19.916], [9.915, 2.552, 19.741], [6.843, 7.671, 17.446], [8.184, 8.209, 18.558], [1.101, 1.835, 12.971], [1.551, 5.278, 15.412], [3.539, 6.787, 14.075], [7.816, 0.716, 18.08], [1.379, 0.124, 13.228], [4.104, 5.353, 18.063]]}, "run_times": ["melt and quench of 2 cells with the learned potential PET-MAD, 64 runs (169 atoms): 3,325 to 6,371 s each on 4 vCPUs (AMD EPYC, Intel Xeon).", "r²SCAN relaxation, 128 runs (169 atoms): 109 to 1,990 s each on 16 vCPUs (AMD EPYC, Intel Xeon).", "HSE06 single point, 4 runs (169 atoms): 419 to 728 s each on 16 vCPUs (AMD EPYC, Intel Xeon)."]}